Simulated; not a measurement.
{"series": "Knocking atoms off α-quartz SiO₂(0001) with 9.7 geminal silanols per nm², then modified (OH replaced by Cl: 1 in the cell, or 0.7 per nm²), along the normal", "what_changes": "the kicked atoms", "about": "These values are gathered from the members' own records, and the series may have further members that aren't given here. A pair of members is compared in the methods that have both. The methods disagree on it if two put it in opposite orders, each by more than any stated margin, and it's otherwise too close to tell if one is within that margin. Signs are counted likewise. A percentage is null where the mean size is within the margin. Agreement between methods doesn't show that they're right.", "quantities": [{"quantity": "the least kick that takes it off, in eV", "methods_and_checks": ["Molecular dynamics in r²SCAN in VASP, on few k-points, with each threshold found to within 3%. Where surfaces are compared, each has one site, chosen for its few bonds to the host, and beside a foreign atom if any is. It needn't be the easiest site. A group's atoms all get the same velocity, and the threshold for a recoil of just one of them could be quite different. A sample was searched again in other functionals. Three thresholds in r²SCAN were checked against electron-beam damage. A threshold's largest part is the energy to free an atom, which was checked by 24 elements' cohesive energies, without zero-point or spin–orbit terms. In r²SCAN those are a mean of 0.36 eV (6%) off, and the differences between elements 0.51 eV (25%), of which 94% have the right sign. The three thresholds meet the marks that were set beforehand, and those differences miss theirs, of 20%. Neither check has a surface of this sort, so it's unchecked."], "members": [{"member": "Cl from atom 138, with 1 bond to Si", "r²SCAN": 6.12}, {"member": "SiCl(OH) from atom 116, with 2 bonds to O", "note": "SiO(OH) leaves. A weaker kick tears the group apart, so this doesn't show how strongly its leading atom is held. Its own record lists doubts.", "r²SCAN": 21.3}]}, {"quantity": "the frozen removal energy, in eV", "methods_and_checks": ["In VASP, on few k-points. The energy to take the kicked atoms far away with every atom frozen, theirs and the slab's, as single points on the r²SCAN structure. The slab and the free atoms are each neutral, and each the lowest that a few starting spins led to. The other methods start from r²SCAN's electronic states, and only rVV10 has long-range dispersion. Nothing relaxes, so it's more than a desorption energy. It can't be measured."], "members": [{"member": "Cl from atom 138, with 1 bond to Si", "r²SCAN": 5.06, "r²SCAN+rVV10": 5.18, "PBEsol": 5.33, "RPBE": 4.69, "HSE06": 5.04}, {"member": "SiCl(OH) from atom 116, with 2 bonds to O", "note": "Its own record lists doubts.", "r²SCAN": 11.03, "r²SCAN+rVV10": 11.37, "PBEsol": 11.06, "RPBE": 9.44, "HSE06": 10.71}], "agreement": {"margin": 0.1, "all methods": {"on_each_member's_sign": {"agree": 2, "disagree": 0}, "on_each_pair's_order": {"agree": 1, "disagree": 0}}, "r²SCAN+rVV10 against r²SCAN": {"on_each_member's_sign": {"agree": 2, "disagree": 0}, "on_each_pair's_order": {"agree": 1, "disagree": 0}, "mean_difference": 0.23, "mean_absolute_difference_as_percent_of_the_mean_size": 2.9, "mean_absolute_difference_in_changes_between_members_as_percent_of_their_mean_size": 3.7}, "PBEsol against r²SCAN": {"on_each_member's_sign": {"agree": 2, "disagree": 0}, "on_each_pair's_order": {"agree": 1, "disagree": 0}, "mean_difference": 0.15, "mean_absolute_difference_as_percent_of_the_mean_size": 1.9, "mean_absolute_difference_in_changes_between_members_as_percent_of_their_mean_size": 4.0}, "RPBE against r²SCAN": {"on_each_member's_sign": {"agree": 2, "disagree": 0}, "on_each_pair's_order": {"agree": 1, "disagree": 0}, "mean_difference": -0.98, "mean_absolute_difference_as_percent_of_the_mean_size": 12.2, "mean_absolute_difference_in_changes_between_members_as_percent_of_their_mean_size": 20.4}, "HSE06 against r²SCAN": {"on_each_member's_sign": {"agree": 2, "disagree": 0}, "on_each_pair's_order": {"agree": 1, "disagree": 0}, "mean_difference": -0.17, "mean_absolute_difference_as_percent_of_the_mean_size": 2.1, "mean_absolute_difference_in_changes_between_members_as_percent_of_their_mean_size": 5.0}}}]}